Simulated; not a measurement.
{"material": "amorphous Ge₂₂Sb₉Te₄₅Se₂₄", "nominal_atomic_percent": {"Ge": 22.0, "Sb": 9.0, "Se": 24.0, "Te": 45.0}, "how_its_cells_were_made": "A learned potential (a NEP) cooled 6 melts of about 99 atoms (starting temperature 1200 K) at 0.7 K/ps, under 0.3 GPa, and another, PET-MAD, annealed them. VASP, in r²SCAN+rVV10 without spin, then relaxed each glass's atoms and volume at 0 K. The melts were cooled under a load, which was chosen to bring six trial glasses near their measured densities. So fast a quench leaves more disorder than a real glass has, and the composition may really crystallise or unmix.", "cell": "Number 3 of 6. One cell's values scatter about the glass's.", "atoms_in_the_cell": {"Ge": 22, "Sb": 8, "Se": 24, "Te": 45}, "structure": {"method": "A learned potential's quench, last relaxed in r²SCAN+rVV10 by our DFT code.", "cubic_cell_side_angstrom": 14.763, "positions_angstrom": {"Ge": [[4.3, 1.9, 9.5], [5.97, 10.63, 5.15], [3.14, 3.7, 0.81], [0.7, 0.04, 1.82], [8.61, 8.5, 1.56], [13.15, 13.7, 9.55], [13.95, 2.07, 7.56], [14.21, 4.26, 1.28], [11.41, 3.99, 10.66], [5.82, 3.25, 6.7], [9.57, 14.19, 3.82], [4.47, 13.18, 11.1], [10.54, 5.57, 2.13], [11.94, 6.5, 8.46], [6.67, 11.11, 8.9], [4.8, 4.94, 11.82], [3.01, 13.18, 4.06], [1.41, 11.27, 10.08], [9.92, 13.04, 7.57], [5.49, 14.29, 6.36], [2.43, 8.14, 12.9], [14.25, 8.26, 6.01]], "Sb": [[2.89, 2.11, 4.83], [9.81, 1.9, 1.56], [6.77, 4.74, 1.08], [12.06, 11.78, 12.85], [4.62, 7.88, 8.47], [12.51, 12.39, 1.81], [7.46, 2.48, 12.1], [2.03, 11.14, 1.84]], "Se": [[12.48, 4.44, 2.96], [3.22, 14.51, 9.6], [4.83, 11.06, 7.39], [7.16, 5.03, 11.63], [6.92, 7.34, 2.77], [5.79, 1.65, 4.9], [4.77, 4.13, 2.62], [4.03, 2.65, 11.81], [6.48, 5.28, 5.69], [11.42, 0.81, 3.35], [6.95, 2.3, 14.66], [10.09, 2.55, 12.1], [10.55, 7.84, 2.82], [14.35, 14.53, 7.68], [3.58, 11.02, 11.35], [2.8, 14.62, 6.13], [1.63, 9.08, 8.92], [5.58, 12.96, 4.19], [8.78, 10.95, 7.8], [3.5, 6.12, 10.23], [8.0, 0.15, 2.19], [14.65, 14.0, 3.85], [1.48, 4.83, 2.31], [6.73, 13.05, 10.25]], "Te": [[12.03, 12.04, 6.39], [11.33, 2.56, 7.98], [4.56, 8.28, 1.87], [13.64, 2.19, 11.42], [10.64, 14.48, 9.69], [8.8, 3.96, 3.32], [12.16, 10.03, 0.3], [11.15, 14.15, 14.12], [4.38, 5.92, 14.23], [10.26, 11.69, 3.68], [0.59, 3.21, 9.5], [0.28, 9.87, 12.23], [3.25, 0.48, 2.2], [8.6, 0.03, 6.16], [1.23, 10.15, 6.66], [14.19, 8.16, 3.47], [14.18, 6.35, 9.95], [1.06, 5.77, 12.72], [7.09, 6.76, 7.75], [14.18, 1.8, 0.36], [6.64, 8.88, 10.28], [14.69, 2.68, 5.15], [12.89, 11.2, 8.98], [12.82, 8.34, 11.42], [4.63, 12.17, 0.29], [4.74, 14.38, 13.39], [8.51, 13.45, 13.38], [8.15, 11.02, 1.25], [0.5, 12.84, 0.07], [3.27, 3.59, 7.54], [6.89, 2.07, 8.76], [11.83, 8.65, 7.05], [0.34, 5.8, 6.55], [9.88, 5.29, 14.37], [6.42, 10.45, 13.81], [3.61, 9.33, 4.35], [11.56, 4.92, 6.47], [9.37, 11.2, 12.02], [9.14, 7.9, 13.82], [14.5, 14.31, 11.69], [14.4, 10.99, 3.62], [13.45, 5.86, 14.11], [3.01, 6.13, 5.84], [10.05, 6.28, 10.18], [1.67, 8.54, 0.75]]}}, "density": {"method": "The volume that VASP's r²SCAN+rVV10 gave after the learned potential's quench.", "known_error": "It was about 4% under the measured density in 32 chalcogenide glasses and films.", "g_per_cm3": 5.27}, "thermal_conductivity": {"method": "Calculated by the harmonic theory of Allen and Feldman, in r²SCAN+rVV10 without spin, by our plane-wave PAW DFT code. That relaxed the cell's atoms again at its volume, to 0.003 eV/Å, and found its force constants by perturbation theory, at 300 eV and Γ. They were interpolated to 4×4×4 wavevectors. The long-ranged forces of the Born charges are left out in this cell, where the filled and empty levels at that k-point, which may be a defect's, lie within 0.5 eV, and the levels there are smeared by 0.05 eV. A mode's diffusivity sums its couplings to the others by the heat flux, and we gave that sum's delta function a Gaussian's standard deviation of 0.31 meV, which is four spacings of the lower half of the modes. The modes have Bose–Einstein statistics, and the structure is frozen at every temperature. Anharmonicity, the long free paths of sound waves, any electrons' heat and a film's interfaces are left out.", "known_error": "It usually reads low, and it failed its check on changes. For about 35 chalcogenide glasses and films at room temperature, it gave a median of about 0.75 of the measured value, and 0.6 to 1.15 for eight in ten. Most bulk selenides read about 0.7, as did Ge₂Sb₂Te₅, the best-measured film, while one laboratory's films and two Te-rich glasses mostly read high. It followed the changes among bulk Ge–Ga–Se glasses, but among like tellurides it did worse than assuming none. Other temperatures are unchecked, and many such glasses soften or crystallise below 600 K.", "at_300_k_w_per_m_k": 0.139, "along_x_y_and_z_at_300_k_w_per_m_k": [0.146, 0.147, 0.126], "by_temperature_w_per_m_k": {"100 K": 0.131, "150 K": 0.136, "200 K": 0.138, "250 K": 0.139, "300 K": 0.139, "400 K": 0.14, "500 K": 0.14, "600 K": 0.14}}, "run_times": ["r²SCAN+rVV10 relaxation, perturbation theory and Allen–Feldman sums in our DFT code (99 atoms): 1,004 s on 16 vCPUs (AMD EPYC)."]}